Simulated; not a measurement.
{"subject": "A step of wet etching: the Si–H bond of SiH₃–H, attacked in water by HF, with 3 further water molecules", "context": "The molecule can be a dissolved product of etching. The etchant is met in dilute HF. Clusters and etchants are crossed systematically, so this needn't be a workable etch, and one step's rate isn't a film's etch rate.", "cluster_smiles": "[SiH3:1][H:2]", "etchant_smiles": "[FH:3]", "numbered_atoms": "1 is the centre, 2 leaves it, and 3 or an atom like it attacks. Protons on N, O, S and halogens are free to move, so the names are of the starting forms.", "total_charge": 0, "method": {"search": "A learned potential (OrbMol-v2), with a correction for the solvent that we fitted to DFT, searched at random for the complexes, intermediates and saddles, with protons passing directly or by way of the other molecules. It kept only paths on which the named etchant breaks the named bond, though a water may bind the centre too, and which leave the cluster's other bonds whole. So an attack by another of the molecules, on another bond or on a capping group may be faster. Most of that search ran on a quicker network that we taught to copy the potential, which then refined the lowest. All structures are closed shells, so no path by way of radicals, or of the solid's own electrons and holes, was searched.", "structures_and_vibrations": "B3LYP-D4 in PySCF, in a C-PCM continuum of water with SMD's radii (but at least 2 Å for metals), then converged the lowest candidates, followed each saddle downhill to both its ends by relaxations in short steps, and gave the vibrations, by differences of its forces. Its basis is def2-SVP on H to F, and def2-TZVP on heavier atoms without the main groups' f functions, with diffuse functions on N, chalcogens and halogens. Every structure, vibration and energy here is from DFT or beyond. ", "energies": "Final energies are single points by PySCF, in the def2-TZVPD basis with density fitting, in SMD's continuum of water at 25 °C, with SMD18's radii for Br and I and at least 2 Å for each metal. Elements past Kr have def2's scalar-relativistic core potentials, and there is no other relativity, no spin–orbit coupling and no counterpoise correction. The second continuum is C-PCM, with 1.2 times the van der Waals radii (1.32 Å for H, and at least 2.4 Å for metals) and no surface tensions. The values in a vacuum are on the same structures. There most ions with two or more negative charges don't bind their last electrons, which only the basis holds in. CCSD(T) is a composite estimate of its basis limit in a vacuum, with ωB97M-V's solvation energy added: Hartree–Fock in quadruple zeta, MP2's correlation extrapolated from triple and quadruple zeta (both by PySCF), and Psi4's DLPNO-CCSD(T) less its local MP2 in triple zeta, with its normal cut-offs, but for a tight one on pairs and looser ones on triples. The bases are jun-cc-pV(n+d)Z for H, B to F and Al to Cl, cc-pwCVnZ for the d block, and aug-cc-pwCVnZ less its highest diffuse shell for the heavier p block, with core potentials from Cu on. The d block's outer cores and the heavier p block's d shells are correlated, and other cores are frozen. On 14 small reactions of ours, the local approximation was 0.014 eV (0.6% of their mean size) from canonical CCSD(T) on average, and at most 0.04 eV (3%), and bound every complex a little too weakly.", "charges_and_bond_orders": "Charges, Wiberg's bond orders (both in intrinsic atomic orbitals) and frontier levels are ωB97M-V's in SMD. Atoms are numbered by their lines in that point's own structure, and angles are in degrees.", "free_energies": "A free energy adds to each method's energy the zero-point and thermal terms of a rigid rotor and harmonic oscillator, with Grimme's free-rotor entropy for soft modes, at 1 mol/L. Each state is the lowest arrangement that was found for it, with no symmetry number or entropy of conformers, so values are for one bond. Changes of conformer and of hydrogen bonds, the moves of protons away from an intermediate's centre or within the reactants' and products' complexes, and a metal's uptake of water are all taken to be fast.", "barriers_and_rates": "The barrier is the largest rise in free energy along the path, from the separate reactants, their complex, or any intermediate that is reached before that rise's top. B3LYP-D4, with estimated thermal terms, judges which minima off the path are so reached. But where such a minimum seemed deep enough to raise the barrier, and its way in lay within about 30 kJ/mol of that top, ωB97M-V at 25 °C settles it for all methods. Every method's barrier is along the path that is lowest by ωB97M-V, which needn't be its own lowest. Rates are Eyring's, with no tunnelling or recrossing. The continuum is that of pure water at 25 °C at every temperature, which is a rough stand-in for a hot or concentrated bath, and its own entropy is counted in the energy. Bringing molecules together costs a gas's entropy here, so a barrier from the separate reactants probably grows too fast with temperature, by roughly 15 kJ/mol in 100 K, and these rates give no reliable activation energy."}, "known_errors": "These calculations missed their check against measurements, in every method. On 31 measured rates of molecules in water, ωB97M-V's barriers are 13 kJ/mol (17%) off on average, which is over a hundredfold in rate. It orders 49 of 53 clearly different pairs of molecules' rates rightly, but its differences are about as far off as the measured ones are large. Against 19 etch rates of Si, Ge and their compounds, each taken as one site's barrier, it's 27 kJ/mol (30%) off, and orders only 16 of 21 clear pairs rightly, so it doesn't predict selectivities. Its 22 activation energies are 30 kJ/mol (51%) too low on average. No molecule tested an oxidation, fluoride's attack on Si, or any bond of Si or Ge but Si–O, and nothing tested HfO₂, ZrO₂, a low-k film or any III–V compound but AlN. For Si–Si and Si–H bonds, ωB97M-V's barriers are 4 kJ/mol (5%) off on average against five etch rates of silicon, in baths with no oxidant. In our own tests, three new searches in place of the one, with an earlier and less thorough way of following them up, moved 102 barriers by 4 kJ/mol (6%) on average, 13 of them by over 10, and by at most 26. Converging and vibrating the structures again in a triple-zeta basis on every atom moved 21 smaller cases' barriers by 1.2 kJ/mol (1.4%) on average, and by at most 4. The forces leave out the grid's response. Adding it, on a finer grid, moved 34 structures' free energies by 0.3 kJ/mol on average (0.4% of a typical barrier), and by at most 3.", "separate_reactants": {"about": "The zero of every level is the cluster alone at 1 mol/L, and the etchant together with its waters at 1 mol/L, each in the continuum.", "cluster": {"centre": "Si1", "centre's_charge": 0.59, "centre's_neighbours": [{"atoms": "Si1–H2", "group": "H, which leaves", "length_ang": 1.484, "bond_order": 0.97, "charge": -0.15}, {"atoms": "Si1–H3", "group": "H", "length_ang": 1.484, "bond_order": 0.97, "charge": -0.15, "angle_from_the_leaving_atom": 109}, {"atoms": "Si1–H4", "group": "H", "length_ang": 1.484, "bond_order": 0.97, "charge": -0.15, "angle_from_the_leaving_atom": 109}, {"atoms": "Si1–H5", "group": "H", "length_ang": 1.484, "bond_order": 0.97, "charge": -0.15, "angle_from_the_leaving_atom": 109}], "highest_filled_eV": -12.002, "lowest_empty_eV": 1.336}, "etchant_with_its_waters": {"molecules": "HF + 3 H₂O", "highest_filled_eV": -11.694}}, "mechanism": "associative: the centre takes a new group, and the bond breaks afterwards", "lowest_path_found": [{"point": "the reactants' complex", "molecules": "SiH₄ + HF + 3 H₂O", "free_energy_at_25_C_kJ_per_mol": {"ωB97M-V": 25.3, "PBE0-D3(BJ)": 24.2, "r²SCAN-D4": 24.6, "LC-ωPBE-D3(BJ)": 24.7, "CCSD(T)": 26.3, "ωB97M-V in C-PCM": 28.7}, "energy_without_thermal_terms_by_ωB97M-V_kJ_per_mol": -9.6, "centre": "Si1", "centre's_charge": 0.57, "centre's_neighbours": [{"atoms": "Si1–H2", "group": "H, which leaves", "length_ang": 1.482, "bond_order": 0.97, "charge": -0.14}, {"atoms": "Si1–H7", "group": "H", "length_ang": 1.483, "bond_order": 0.96, "charge": -0.15, "angle_from_the_leaving_atom": 109}, {"atoms": "Si1–H8", "group": "H", "length_ang": 1.485, "bond_order": 0.96, "charge": -0.14, "angle_from_the_leaving_atom": 109}, {"atoms": "Si1–H9", "group": "H", "length_ang": 1.483, "bond_order": 0.97, "charge": -0.14, "angle_from_the_leaving_atom": 110}]}, {"point": "saddle 1", "what": "Between the two ends of its descents, Si1–F3 forms, H10 moves from F3 to O4 and H12 moves from O4 to O6.", "unstable_mode_per_cm": "228i", "that_mode_mostly_changes": ["O4–H12", "O6–H12"], "free_energy_at_25_C_kJ_per_mol": {"ωB97M-V": 82.3, "PBE0-D3(BJ)": 79.7, "r²SCAN-D4": 74.9, "LC-ωPBE-D3(BJ)": 81.3, "CCSD(T)": 96.4, "ωB97M-V in C-PCM": 92.5}, "energy_without_thermal_terms_by_ωB97M-V_kJ_per_mol": 37.4, "note": "By ωB97M-V, with the thermal terms, it lies under a neighbouring minimum, and so is no barrier from that side.", "centre": "Si1", "centre's_charge": 0.67, "centre's_neighbours": [{"atoms": "Si1–H2", "group": "H, which leaves", "length_ang": 1.56, "bond_order": 0.8, "charge": -0.28}, {"atoms": "Si1–F3", "group": "F", "length_ang": 1.975, "bond_order": 0.24, "charge": -0.69, "hydrogen_bonds_accepted": 1, "angle_from_the_leaving_atom": 176}, {"atoms": "Si1–H7", "group": "H", "length_ang": 1.486, "bond_order": 0.93, "charge": -0.17, "angle_from_the_leaving_atom": 97}, {"atoms": "Si1–H8", "group": "H", "length_ang": 1.489, "bond_order": 0.92, "charge": -0.19, "angle_from_the_leaving_atom": 94}, {"atoms": "Si1–H9", "group": "H", "length_ang": 1.489, "bond_order": 0.92, "charge": -0.19, "angle_from_the_leaving_atom": 94}], "other_changing_bonds": [{"atoms": "F3–H10", "length_ang": 1.518, "bond_order": 0.16}, {"atoms": "O4–H12", "length_ang": 1.297, "bond_order": 0.34}, {"atoms": "O6–H12", "length_ang": 1.137, "bond_order": 0.49}]}, {"point": "intermediate 1", "what": "an adduct", "molecules": "SiH₄F⁻ + H₃O⁺ + 2 H₂O", "free_energy_at_25_C_kJ_per_mol": {"ωB97M-V": 83.5, "PBE0-D3(BJ)": 81.3, "r²SCAN-D4": 76.7, "LC-ωPBE-D3(BJ)": 83.2, "CCSD(T)": 97.0, "ωB97M-V in C-PCM": 94.6}, "energy_without_thermal_terms_by_ωB97M-V_kJ_per_mol": 36.1, "centre": "Si1", "centre's_charge": 0.68, "centre's_neighbours": [{"atoms": "Si1–H2", "group": "H, which leaves", "length_ang": 1.569, "bond_order": 0.78, "charge": -0.29}, {"atoms": "Si1–F3", "group": "F", "length_ang": 1.93, "bond_order": 0.27, "charge": -0.69, "hydrogen_bonds_accepted": 1, "angle_from_the_leaving_atom": 176}, {"atoms": "Si1–H7", "group": "H", "length_ang": 1.487, "bond_order": 0.93, "charge": -0.18, "angle_from_the_leaving_atom": 96}, {"atoms": "Si1–H8", "group": "H", "length_ang": 1.491, "bond_order": 0.92, "charge": -0.2, "angle_from_the_leaving_atom": 93}, {"atoms": "Si1–H9", "group": "H", "length_ang": 1.491, "bond_order": 0.92, "charge": -0.2, "angle_from_the_leaving_atom": 93}]}, {"point": "saddle 2", "what": "Between the two ends of its descents, Si1–H2 breaks and H15 moves from O6 to H2.", "unstable_mode_per_cm": "889i", "that_mode_mostly_changes": ["H2–H15", "O6–H15"], "free_energy_at_25_C_kJ_per_mol": {"ωB97M-V": 76.0, "PBE0-D3(BJ)": 68.9, "r²SCAN-D4": 62.9, "LC-ωPBE-D3(BJ)": 75.3, "CCSD(T)": 84.4, "ωB97M-V in C-PCM": 82.7}, "energy_without_thermal_terms_by_ωB97M-V_kJ_per_mol": 46.7, "note": "By ωB97M-V, with the thermal terms, it lies under a neighbouring minimum, and so is no barrier from that side.", "centre": "Si1", "centre's_charge": 0.89, "centre's_neighbours": [{"atoms": "Si1–H2", "group": "H, which leaves", "length_ang": 1.722, "bond_order": 0.46, "charge": -0.28}, {"atoms": "Si1–F3", "group": "F", "length_ang": 1.731, "bond_order": 0.42, "charge": -0.69, "hydrogen_bonds_accepted": 0, "angle_from_the_leaving_atom": 178}, {"atoms": "Si1–H7", "group": "H", "length_ang": 1.487, "bond_order": 0.9, "charge": -0.2, "angle_from_the_leaving_atom": 84}, {"atoms": "Si1–H8", "group": "H", "length_ang": 1.486, "bond_order": 0.91, "charge": -0.2, "angle_from_the_leaving_atom": 87}, {"atoms": "Si1–H9", "group": "H", "length_ang": 1.487, "bond_order": 0.91, "charge": -0.2, "angle_from_the_leaving_atom": 87}], "other_changing_bonds": [{"atoms": "H2–H15", "length_ang": 1.066, "bond_order": 0.32}, {"atoms": "O6–H15", "length_ang": 1.164, "bond_order": 0.48}]}, {"point": "the products' complex", "molecules": "SiH₅OF + H₂ + 2 H₂O", "free_energy_at_25_C_kJ_per_mol": {"ωB97M-V": -48.2, "PBE0-D3(BJ)": -34.6, "r²SCAN-D4": -42.1, "LC-ωPBE-D3(BJ)": -42.1, "CCSD(T)": -46.9, "ωB97M-V in C-PCM": -49.4}, "energy_without_thermal_terms_by_ωB97M-V_kJ_per_mol": -69.9, "centre": "Si1", "centre's_charge": 1.06, "centre's_neighbours": [{"atoms": "Si1–H2", "group": "H₂, which leaves", "length_ang": 3.677, "bond_order": 0, "charge": 0.0}, {"atoms": "Si1–F3", "group": "F", "length_ang": 1.683, "bond_order": 0.51, "charge": -0.65, "hydrogen_bonds_accepted": 0}, {"atoms": "Si1–O6", "group": "OH₂", "length_ang": 2.262, "bond_order": 0.23, "charge": -0.75, "hydrogen_bonds_accepted": 0}, {"atoms": "Si1–H7", "group": "H", "length_ang": 1.474, "bond_order": 0.91, "charge": -0.19}, {"atoms": "Si1–H8", "group": "H", "length_ang": 1.476, "bond_order": 0.91, "charge": -0.19}, {"atoms": "Si1–H9", "group": "H", "length_ang": 1.475, "bond_order": 0.92, "charge": -0.18}], "imaginary_modes_counted_as_real_per_cm": ["17i"]}], "barrier": {"at_25_C_kJ_per_mol": {"ωB97M-V": 83.5, "PBE0-D3(BJ)": 81.3, "r²SCAN-D4": 76.7, "LC-ωPBE-D3(BJ)": 83.2, "CCSD(T)": 97.0, "ωB97M-V in C-PCM": 94.6}, "range_over_the_methods_kJ_per_mol": 20.3, "that_range_as_percent_of_ωB97M-V's_barrier": 24, "by_ωB97M-V_it_runs": "from the separate reactants to intermediate 1", "its_parts_by_ωB97M-V_kJ_per_mol": {"energy_in_a_vacuum": 92.7, "the_continuum": -56.6, "zero_point_energy": 8.4, "thermal_enthalpy": -1.0, "minus_T_times_entropy": 40.0}, "the_same_rise_by_the_structures'_B3LYP-D4_kJ_per_mol": 95.9}, "rates": [{"celsius": 25, "barrier_by_ωB97M-V_kJ_per_mol": 83.5, "log10_of_the_rate_per_second_with_1_mol_per_L_of_etchant": {"ωB97M-V": -1.8, "PBE0-D3(BJ)": -1.4, "r²SCAN-D4": -0.7, "LC-ωPBE-D3(BJ)": -1.8, "CCSD(T)": -4.2, "ωB97M-V in C-PCM": -3.8}, "log10_of_the_dilute_rate_constant_from_the_separate_reactants_by_ωB97M-V_L_per_mol_s": -1.8}, {"celsius": 80, "barrier_by_ωB97M-V_kJ_per_mol": 91.1, "log10_of_the_rate_per_second_with_1_mol_per_L_of_etchant": {"ωB97M-V": -0.6, "PBE0-D3(BJ)": -0.3, "r²SCAN-D4": 0.4, "LC-ωPBE-D3(BJ)": -0.6, "CCSD(T)": -2.6, "ωB97M-V in C-PCM": -2.3}}], "net_reaction": {"about": "That bond's reaction with the neutral reagent, between separate molecules in the continuum with no explicit water, each at 1 mol/L but for water, which is pure. Against eight measured equilibria, ωB97M-V's net reactions are 28 kJ/mol (109%) too favourable for the four in which HF replaces a borate's OH, and 6 (47%) off on average for the rest. Against the NBS tables (Wagman et al., J. Phys. Chem. Ref. Data 11, Suppl. 2, 1982), ωB97M-V in SMD hydrates a lone HF 14 kJ/mol (43%) too weakly, and a water 4 kJ/mol (16%) too strongly, which by itself makes the side with HF too high.", "smiles": "F + [SiH4] >> F[SiH3] + [H][H]", "free_energy_at_25_C_kJ_per_mol": {"ωB97M-V": -87.5, "PBE0-D3(BJ)": -78.3, "r²SCAN-D4": -92.1, "LC-ωPBE-D3(BJ)": -82.3, "CCSD(T)": -87.3, "ωB97M-V in C-PCM": -92.0}, "energy_without_thermal_terms_by_ωB97M-V_kJ_per_mol": -84.5}, "other_saddles_or_held_points": {"about": "These are the structures' own B3LYP-D4 energies, with no thermal terms, above the reactants' complex. None is on the paths above.", "list": [{"between": ["the reactants' complex", "the products' complex"], "is_a_saddle": true, "energy_kJ_per_mol": 66.1, "changing_bonds_ang": ["Si–H 1.69", "Si–F 1.77", "H–H 1.10", "O–H 1.14", "O–H 1.04", "O–H 1.51"]}]}, "starts_in_the_search": 10586, "series": ["Si–H, with H or SiH₃ on the centre, in which what changes is the number of SiH₃ groups on the centre", "Si–H, with H or GeH₃ on the centre, in which what changes is the number of GeH₃ groups on the centre", "Si–H, with H or OH on the centre, in which what changes is the number of OH groups on the centre", "Si–H, with H or F on the centre, in which what changes is the number of F groups on the centre", "Si–H, with H or NH₂ on the centre, in which what changes is the number of NH₂ groups on the centre", "Si–H, with H or CH₃ on the centre, in which what changes is the number of CH₃ groups on the centre", "SiH₃–H with each etchant"], "structures_ang": {"the separate cluster": ["Si 0.000 0.000 0.000", "H 0.096 1.354 0.601", "H 1.251 -0.303 -0.740", "H -0.196 -1.005 1.074", "H -1.151 -0.045 -0.936"], "the reactants' complex": ["Si 1.271 0.025 1.990", "H 1.809 -0.702 0.816", "F 0.264 -1.738 -1.754", "O -1.481 1.301 -0.286", "O -1.653 -1.368 -0.325", "O 0.759 1.016 -1.858", "H -0.088 -0.480 2.306", "H 2.161 -0.197 3.157", "H 1.207 1.476 1.690", "H -1.684 -0.372 -0.244", "H -0.676 1.328 -0.860", "H -2.174 1.752 -0.794", "H -1.501 -1.701 0.574", "H -0.541 -1.622 -1.135", "H 0.744 0.038 -1.876", "H 1.584 1.245 -1.402"], "saddle 1": ["Si -0.392 1.081 1.449", "H -0.634 2.400 0.652", "F -0.065 -0.644 2.353", "O 0.581 -2.189 0.455", "O -0.108 1.377 -1.893", "O 0.028 -1.220 -1.707", "H -0.702 1.631 2.795", "H 1.034 0.960 1.039", "H -1.452 0.322 0.730", "H 0.341 -1.599 1.245", "H 1.539 -2.343 0.506", "H 0.287 -1.639 -0.682", "H 0.744 1.747 -2.177", "H -0.332 1.867 -1.074", "H -0.852 -1.550 -1.963", "H -0.017 -0.203 -1.727"], "intermediate 1": ["Si -0.381 1.064 1.462", "H -0.624 2.367 0.622", "F -0.061 -0.596 2.392", "O 0.570 -2.195 0.470", "O -0.126 1.359 -1.872", "O 0.043 -1.202 -1.731", "H -0.705 1.675 2.779", "H 1.047 0.959 1.049", "H -1.441 0.303 0.742", "H 0.345 -1.610 1.255", "H 1.521 -2.377 0.533", "H 0.277 -1.601 -0.749", "H 0.714 1.745 -2.172", "H -0.338 1.830 -1.037", "H -0.826 -1.548 -2.003", "H -0.016 -0.174 -1.739"], "saddle 2": ["Si -1.748 0.837 -0.992", "H -1.594 -0.242 0.341", "F -1.967 1.918 -2.326", "O 1.680 1.093 2.004", "O 1.619 -1.709 -1.190", "O 0.387 -0.996 1.035", "H -3.205 0.680 -0.738", "H -0.960 1.806 -0.187", "H -1.024 -0.184 -1.794", "H 1.710 -2.669 -1.301", "H 0.884 -1.293 0.210", "H 1.744 1.084 2.973", "H 1.194 1.908 1.796", "H 1.034 -1.430 -1.913", "H -0.643 -0.596 0.668", "H 0.886 -0.207 1.416"], "the products' complex": ["Si 0.541 -0.610 -1.678", "H -0.459 -2.705 1.174", "F -0.117 -2.061 -2.219", "O 0.291 1.953 1.374", "O -1.769 0.127 1.455", "O 1.497 1.299 -0.931", "H 1.053 -1.059 -0.371", "H -0.682 0.216 -1.682", "H 1.514 -0.376 -2.762", "H -0.437 1.288 1.450", "H 1.081 1.591 -0.072", "H -2.273 0.218 0.631", "H 0.854 1.802 2.149", "H -1.436 -0.786 1.434", "H -1.055 -2.947 1.583", "H 1.397 2.050 -1.537"]}, "run_times": ["search by a learned potential (OrbMol-v2) plus a model of solvation, 2 runs (11 to 16 atoms): 238 to 806 s each on 16 vCPUs (AMD EPYC, Intel Xeon).", "convergence of saddles, with the descents to their ends, by B3LYP-D4 in C-PCM water, in PySCF, 7 runs (16 atoms): 125 to 520 s each on 4 vCPUs (AMD EPYC, Intel Xeon).", "relaxation of the lowest candidates by B3LYP-D4 in C-PCM water, in PySCF, 9 runs (2 to 16 atoms): 12 to 219 s each on 4 vCPUs (AMD EPYC, Intel Xeon).", "vibrations by B3LYP-D4 in C-PCM water, in PySCF, 10 runs (2 to 16 atoms): 4 to 410 s each on 4 vCPUs (AMD EPYC).", "search by a learned potential (OrbMol-v2) plus a model of solvation, 4 runs (2 to 5 atoms): 11 to 16 s each on 4 vCPUs (AMD EPYC).", "def2-TZVPD single points in PySCF, in four functionals in SMD water, and in ωB97M-V also in C-PCM and a vacuum, 10 runs (2 to 16 atoms): 5 to 211 s each on 4 vCPUs (AMD EPYC, Intel Xeon)."]}